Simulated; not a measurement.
{"title": "HF breaking the last Si–O back bond of (*O)SiF(CH₃)₂, with H₂O as the proton's relay, on α-cristobalite SiO₂(101) with 4.9 single silanols per nm²", "sort": "cleavage of the last back bond", "process": "chemical etching, by neutral molecules or atoms in a vacuum, with no ions, light or solvent", "equation": "(*O)SiF(CH₃)₂ + HF(g) + H₂O(g) → *OH + H₂O(g) + SiF₂(CH₃)₂(g)", "notation": "A star marks an atom that is bound to the rest of the solid, a dot a dangling bond, and (g) one molecule or atom in the gas.", "surface": "α-cristobalite SiO₂(101) with 4.9 single silanols per nm². In place of one OH, a further Si atom with CH₃, CH₃ and F was bound to the surface through O.", "molecules": ["HF, hydrogen fluoride", "H₂O, water"], "series": [{"series": "A molecule breaks one of a surface atom's bonds (the etchant: HF; the surface: α-cristobalite SiO₂(101) with 4.9 single silanols per nm²; the site: 1; the bond: to *O (a back bond); the atom's end groups: F(CH₃)₂; the atom's bonds to the solid: 1; the added atom: Si through O)", "what_changes": "the proton's relay", "here": "H₂O"}, {"series": "A molecule breaks one of a surface atom's bonds (the etchant: HF; the proton's relay: H₂O; the surface: α-cristobalite SiO₂(101) with 4.9 single silanols per nm²; the site: 1; the bond: to *O (a back bond); the atom's bonds to the solid: 1; the added atom: Si through O)", "what_changes": "the atom's end groups", "here": "F(CH₃)₂"}], "method": {"slab": "The slab was cut from the bulk crystal, with two sheets of tetrahedra. Its lowest layers are held at the bulk's places, and their cut bonds are capped with H. Its top was annealed with the learned potential PET-MAD-S 1.6, and r²SCAN+rVV10 then chose among several forms. For this record DFT relaxed all but the 40 held atoms of the slab's 121 (Si₃₃C₂H₂₁O₆₄F), in a periodic cell of 12.86 by 12.86 Å at 99° (1.63 nm²) that is 27.5 Å high. The cell's sides and the held atoms' places were set beforehand, with our DFT code, another plane-wave PAW code.", "dft": "Plane-wave PAW DFT in VASP 6.6.1, with a cutoff of 500 eV, the Γ point alone, Gaussian smearing of 0.01 eV and a dipole correction. Each gas is one molecule in a box, at the same cutoff. The PAW datasets are VASP's C_GW_new, F_GW_new, H_GW, O_GW_new and Si, whose projectors are applied in real space on slabs. Structures were converged on r²SCAN+rVV10's own forces, to 0.03 eV/Å unless a doubt says otherwise, by our optimiser, in which a learned potential only chooses the next point. Each energy is then a single point from a fresh start, with its total moment held at a whole number. Where a closed shell on a slab had orbitals that polarise easily, or a narrow gap, a start with opposed moments was tried too, and a triplet if that won, if the gap was narrow or, in r²SCAN+rVV10, if one atom had filled and empty levels close together. A molecule with a small gap was tried at other total moments. Other methods began from r²SCAN+rVV10's moments, and on a slab kept an open shell's total. The lowest state is given, and that search can miss a lower one. The values in HSE06-D3(BJ), rev-vdW-DF2 and RPBE are such single points on r²SCAN+rVV10's structures, and not those methods' own minima or saddles. RPBE has no dispersion term, so can put a state that dispersion binds, as it does a large adsorbed molecule, far too high. Short launches in RPBE start each run, seed its spins, and print the charges of r²SCAN+rVV10's orbitals, which they then hold still. Their energies and forces, of which VASP can warn, aren't used. HSE06's exact exchange is on VASP's coarser grid (PRECFOCK = Fast), which by an estimate puts about 1% of such cases off by 0.02 to 0.05 eV, or over 10% of a small value.", "search": "Paths were searched with the potential PET-MAD (PET-MAD-S 1.6, learned from r²SCAN without spin), with D3(BJ) added. From 1 choice of reacting atoms it relaxed 230 poses with the bonds half made, tried to climb from 36 of them to saddles, and drove the bonds from 16 other starts, and found 32 paths, repeats included. 8 of the lowest paths were then tried in DFT. The record gives one that runs downhill from the gas if there is one, and otherwise the lowest, preferring those without side reactions. Each saddle has a negative curvature in DFT, and was followed down on both sides. A lower path, or another reaction altogether, may exist. Any barrier between the gas and the path's start wasn't searched for in DFT. Beside those counts, a second search from 40 new starts, with another learned potential, offered DFT two further paths. The path that is given came from it. The lowest product was also sought by a second search, from new starts. Adsorbed forms were then sought again, by 236 relaxations on PET-MAD, this time also keeping those in which a proton passes to a base. DFT relaxed none of the new forms.", "clusters": "A value “on a cluster” is the slab's in HSE06-D3(BJ), plus the named method's less HSE06-D3(BJ)'s on C2H12F2O2Si2, which is cut from each structure around the reacting atoms, with H on its 3 cut bonds. A gas is its own cluster. Those runs are PySCF's, all-electron and scalar-relativistic (X2C), with density fitting and no counterpoise correction. The functionals are in x2c-TZVPPall with added diffuse functions, and the VV10 and rVV10 terms are evaluated on densities that were converged without them. CCSD(T) is on restricted Hartree–Fock orbitals in x2c-TZVPPall, with a frozen core, and without the empty natural orbitals that MP2 and HSE06 hardly fill. MP2 adds those orbitals and the step to x2c-QZVPPall with diffuse functions, without extrapolating. Whatever the cluster leaves out, such as most of a molecule's binding by dispersion, stays the hybrid's. As a test of the cut, the change from r²SCAN+rVV10 to HSE06-D3(BJ) in the barrier differs by 0.02 eV between cluster and slab, or 3% of that value. In six steps of deposition, ωB97M-V's values on a cluster lay a mean 0.07 eV (6%) from its values on the whole slab in our DFT code, mostly binding more, and 0.19 eV (25%) for one adsorption.", "zero_point_terms": "They are harmonic, from the vibrations of 17 atoms at and around the reacting bonds, with all the others held. DFT's are from central differences of 0.03 Å, which soften the turning of an X–H, so that a free H₂'s or HF's reads up to about 200i cm⁻¹. "}, "known_errors": ["Where 17 saddles from the same search were set against experiments, mostly for small molecules on silicon and metals, r²SCAN+rVV10's energy from the gas was off by 0.38 eV on average (70% of their mean size), and too low in 16. Against seven measured activation energies of eliminations from silanes, halodisilanes and germanes in the gas, r²SCAN+rVV10 with zero-point terms was off by 0.18 eV on average (8%), and missed our mark on the changes between like reactions (0.28 eV off, or about 100% of their mean size). On those molecules ωB97M-V (7%) and CCSD(T) (5%) met our marks. The highest step of one atom's removal didn't predict the measured activation energies of eight whole etches of Si and SiO₂, and missed our mark. Three of those, all by halogens or their atoms, had a stage for which no path to a stable product was found, and the other five were off by 0.8 eV on average (about 80%). These checks, and any counts of repeated searches, are from calculations in our DFT code, another code. The quickest 26 of 28 steps that were searched afresh in both codes had the same sort of outcome, though in one a search found only a part of the path. Their r²SCAN+rVV10 barriers and other energies differed by a mean 0.018 eV (under 2%), and by at most 0.05 eV but for two reaction energies (0.13 and 0.28 eV), whose searches probably found different products. The other 2 weren't compared.", "In a random 44 steps with a whole barrier, a harder search from another seed moved that by a mean 0.04 eV (3%), and lowered no highest saddle by over 0.05 eV, but in two it found only a barrier 0.3 or 0.5 eV (5 or 48%) higher. Of eight with a partial or stray path, it lowered one by 1.05 eV (75% of those barriers' mean). Of 11 with no barrier, it gave a saddle in one. ", "Energies are electronic ones, extrapolated to no smearing, with no zero-point, thermal or entropy terms and no spin–orbit coupling. They hold for this slab and coverage, and the slab's size wasn't varied for this case.", "A lower adsorbed form may still lie nearby. "], "reacting_bonds": {"mechanism_searched": "The reacting Si atom gains F, and the O atom from which it parts gains H. The proton goes by way of H₂O, which takes it and gives up one of its own.", "site_and_mechanism": "by a relay", "bonds_to_form": ["Si112–F122", "O124–H123", "O111–H125"], "bonds_to_break": ["F122–H123", "O124–H125", "Si112–O111"]}, "outcome": "Two saddles were found on the path. The step's largest rise is from the adsorbed complex to the products apart.", "values": [{"quantity": "barrier", "definition": "The energy of saddle 1 less that of the adsorbed complex. It's the path's largest rise from a minimum to a later saddle. The path itself starts 0.18 eV above the latter, and no barrier between those two was calculated.", "eV": {"r²SCAN+rVV10": 0.82, "CCSD(T) on a cluster": 1.01, "HSE06-D3(BJ)": 0.98, "rev-vdW-DF2": 0.86, "RPBE": 1.21, "ωB97M-V on a cluster": 0.89}, "agreement": "The slab's 3 methods with dispersion span 0.16 eV, or 20% of r²SCAN+rVV10's value.", "zero_point_term_to_add_eV": {"r²SCAN+rVV10": -0.05}}, {"quantity": "saddle's energy from the gas", "definition": "The energy of saddle 1 less that of the reactants apart. It's negative where the saddle lies below the gas's level.", "eV": {"r²SCAN+rVV10": -0.59, "CCSD(T) on a cluster": -0.19, "HSE06-D3(BJ)": -0.34, "rev-vdW-DF2": -0.45, "RPBE": 0.47, "ωB97M-V on a cluster": -0.36}, "agreement": "The slab's 3 methods with dispersion agree on the sign, and span 0.25 eV, or 42% of r²SCAN+rVV10's value. RPBE, without dispersion, has the opposite sign to r²SCAN+rVV10.", "zero_point_term_to_add_eV": {"r²SCAN+rVV10": 0.13}}, {"quantity": "reverse barrier", "definition": "The energy of saddle 1 less that of the path's end. It's the largest such rise on the way back from the path's end.", "eV": {"r²SCAN+rVV10": 0.72, "CCSD(T) on a cluster": 0.95, "HSE06-D3(BJ)": 0.84, "rev-vdW-DF2": 0.74, "RPBE": 1.17, "ωB97M-V on a cluster": 0.84}, "agreement": "The slab's 3 methods with dispersion span 0.12 eV, or 17% of r²SCAN+rVV10's value.", "zero_point_term_to_add_eV": {"r²SCAN+rVV10": -0.06}}, {"quantity": "largest rise", "definition": "Each method's own largest rise from one state to a later one, between the reactants and the products, among the states that it calculated. In r²SCAN+rVV10 it's from the adsorbed complex to the products apart.", "eV": {"r²SCAN+rVV10": 1.35, "CCSD(T) on a cluster": 1.27, "HSE06-D3(BJ)": 1.4, "rev-vdW-DF2": 1.26, "RPBE": 1.21, "ωB97M-V on a cluster": 1.3}, "agreement": "The slab's 3 methods with dispersion span 0.14 eV, or 10% of r²SCAN+rVV10's value.", "zero_point_term_to_add_eV": {"r²SCAN+rVV10": -0.13}}, {"quantity": "adsorption energy", "definition": "The energy of the adsorbed complex less that of the reactants apart. It's negative where the gas binds, before it reacts. Only places near the reacting sites were searched.", "eV": {"r²SCAN+rVV10": -1.41, "CCSD(T) on a cluster": -1.21, "HSE06-D3(BJ)": -1.32, "rev-vdW-DF2": -1.31, "RPBE": -0.74, "ωB97M-V on a cluster": -1.26}, "agreement": "The slab's 3 methods with dispersion agree on the sign, and span 0.10 eV, or 7% of r²SCAN+rVV10's value. RPBE, without dispersion, has the same sign as r²SCAN+rVV10.", "zero_point_term_to_add_eV": {"r²SCAN+rVV10": 0.18}}, {"quantity": "reaction energy", "definition": "The energy of the products apart less that of the reactants apart. It's negative where the step releases energy. The surface after was relaxed from this path's end, and may not be in its lowest form.", "eV": {"r²SCAN+rVV10": -0.06, "CCSD(T) on a cluster": 0.07, "HSE06-D3(BJ)": 0.07, "rev-vdW-DF2": -0.05, "RPBE": -0.36, "ωB97M-V on a cluster": 0.04}, "agreement": "The slab's 3 methods with dispersion disagree on the sign, and span 0.13 eV. RPBE, without dispersion, has the same sign as r²SCAN+rVV10. CCSD(T) on a cluster has the opposite sign to r²SCAN+rVV10. ωB97M-V on a cluster has the opposite sign to r²SCAN+rVV10.", "zero_point_term_to_add_eV": {"r²SCAN+rVV10": 0.05}}, {"quantity": "reaction energy before anything leaves", "definition": "The energy of the path's end less that of the reactants apart.", "eV": {"r²SCAN+rVV10": -1.32, "CCSD(T) on a cluster": -1.15, "HSE06-D3(BJ)": -1.18, "rev-vdW-DF2": -1.19, "RPBE": -0.7, "ωB97M-V on a cluster": -1.2}, "agreement": "The slab's 3 methods with dispersion agree on the sign, and span 0.14 eV, or 11% of r²SCAN+rVV10's value. RPBE, without dispersion, has the same sign as r²SCAN+rVV10.", "zero_point_term_to_add_eV": {"r²SCAN+rVV10": 0.18}}, {"quantity": "desorption energy of what leaves", "definition": "The energy of the products apart less that of the path's end. It includes the surface's relaxation afterwards, and no barrier to it was searched for.", "eV": {"r²SCAN+rVV10": 1.25, "CCSD(T) on a cluster": 1.21, "HSE06-D3(BJ)": 1.26, "rev-vdW-DF2": 1.13, "RPBE": 0.34, "ωB97M-V on a cluster": 1.24}, "agreement": "The slab's 3 methods with dispersion agree on the sign, and span 0.13 eV, or 10% of r²SCAN+rVV10's value. RPBE, without dispersion, has the same sign as r²SCAN+rVV10.", "zero_point_term_to_add_eV": {"r²SCAN+rVV10": -0.14}}], "rate_constants": {"about": "log₁₀ of rates in s⁻¹ over one saddle at one site, by harmonic transition-state theory. Each takes its method's energies, and r²SCAN+rVV10's quantum vibrations of the atoms that the zero-point terms cover, with those under 50 cm⁻¹ raised to that. The spread is that of the methods with dispersion. It isn't the whole error, since tunnelling, other paths, anharmonic motion and the other atoms' entropy are left out. None is given where a barrier is too low for the theory, or from a molecule that the method binds by under 3kT. They haven't been checked against measurements, and aren't rates of growth or etching.", "tables": [{"of": "From the adsorbed complex over saddle 1. The molecule can desorb instead, so this doesn't rank gases by how readily they react. The products lie above this saddle, so the whole step can be far slower.", "rates": [{"celsius": 25, "log10_per_second": {"r²SCAN+rVV10": -1.0, "CCSD(T) on a cluster": -4.2, "HSE06-D3(BJ)": -3.8, "rev-vdW-DF2": -1.7, "RPBE": -7.6, "ωB97M-V on a cluster": -2.3}, "spread_in_decades": 3.2}, {"celsius": 250, "log10_per_second": {"r²SCAN+rVV10": 4.5, "CCSD(T) on a cluster": 2.7, "HSE06-D3(BJ)": 2.9, "rev-vdW-DF2": 4.1, "RPBE": 0.8, "ωB97M-V on a cluster": 3.8}, "spread_in_decades": 1.8}, {"celsius": 600, "log10_per_second": {"r²SCAN+rVV10": 7.4, "CCSD(T) on a cluster": 6.4, "HSE06-D3(BJ)": 6.5, "rev-vdW-DF2": 7.2, "RPBE": 5.2, "ωB97M-V on a cluster": 7.0}, "spread_in_decades": 1.0}]}, {"of": "Backwards from the path's end over saddle 1. The molecule can desorb instead, so this doesn't rank gases by how readily they react.", "rates": [{"celsius": 25, "log10_per_second": {"r²SCAN+rVV10": 0.1, "CCSD(T) on a cluster": -3.7, "HSE06-D3(BJ)": -1.9, "rev-vdW-DF2": -0.1, "RPBE": -7.4, "ωB97M-V on a cluster": -1.8}, "spread_in_decades": 3.8}, {"celsius": 250, "log10_per_second": {"r²SCAN+rVV10": 4.8, "CCSD(T) on a cluster": 2.6, "HSE06-D3(BJ)": 3.6, "rev-vdW-DF2": 4.6, "RPBE": 0.5, "ωB97M-V on a cluster": 3.7}, "spread_in_decades": 2.2}, {"celsius": 600, "log10_per_second": {"r²SCAN+rVV10": 7.2, "CCSD(T) on a cluster": 5.9, "HSE06-D3(BJ)": 6.5, "rev-vdW-DF2": 7.1, "RPBE": null, "ωB97M-V on a cluster": 6.5}, "spread_in_decades": 1.3}]}]}, "notes": ["Where two minima follow each other on the path, the saddle between them wasn't located. They can differ in conformation or in bonding.", "A separate search over sites and conformers found no product of this equation alone that lies more than 0.05 eV below this path's."], "states": {"about": "All of these are r²SCAN+rVV10's, unless a key names another method. An atom's number is its place in the cell, and a bonded neighbour is any atom within about 1.3 times the sum of the covalent radii, which at a saddle can be a mere contact. Energies count from the surface before the step, with any arriving gas far away. An imaginary wavenumber is from DFT's curvature along a direction that the optimiser's model gave, so its size is roughly a lower limit. Stiff vibrations are the harmonic ones above 1300 cm⁻¹, of the atoms around the reacting bonds alone. A slab's gap and edges are those of the whole thin slab at its k-points, surface states and underside included, so they aren't the material's own. Where a molecule has no bound empty level, its LUMO is a state of its box. The dipole is the whole cell's, and is positive where its positive end is on top. Bader's charges are from VASP's smooth valence density, in basins that critic2 found, and in tests lay up to 0.23 e from those of our DFT code (about 6% of Si's, and 10% of H's). ", "in_order": [{"state": "the surface before the step", "is": "a minimum", "lengths_Å": {"Si112–O111": 1.62}, "bonded_neighbours_Å": {"O111": "Si81 1.61, Si112 1.62", "Si112": "F121 1.62, O111 1.62, C113 1.84, C117 1.84"}, "bader_charges_e": {"O111": -1.63, "Si112": 3.02}, "gap_eV": {"r²SCAN+rVV10": 6.45, "HSE06-D3(BJ)": 7.29}, "band_edges_from_the_vacuum_eV": {"r²SCAN+rVV10": {"highest_filled": -7.69, "lowest_empty": -1.24}, "HSE06-D3(BJ)": {"highest_filled": -8.41, "lowest_empty": -1.11}}, "dipole_e_Å": 0.22, "angles_deg": {"Si112–O111–Si81": 150}}, {"state": "the first arriving gas", "is": "a molecule of HF", "lengths_Å": {"F122–H123": 0.92}, "stiff_vibrations_per_cm": [4055], "bonded_neighbours_Å": {"F122": "H123 0.92", "H123": "F122 0.92"}, "bader_charges_e": {"F122": -0.77, "H123": 0.77}, "homo_lumo_gap_eV": {"r²SCAN+rVV10": 9.72, "HSE06-D3(BJ)": 10.73}}, {"state": "the second arriving gas", "is": "a molecule of H₂O", "lengths_Å": {"O124–H125": 0.96}, "stiff_vibrations_per_cm": [1629, 3778, 3882], "bonded_neighbours_Å": {"O124": "H125 0.96, H126 0.96", "H125": "O124 0.96"}, "bader_charges_e": {"O124": -1.25, "H125": 0.62}, "homo_lumo_gap_eV": {"r²SCAN+rVV10": 7.19, "HSE06-D3(BJ)": 7.95}}, {"state": "the adsorbed complex", "is": "a minimum off the path, the lowest that was found with the gas whole, which may lie at another site", "energy_eV": -1.41, "lengths_Å": {"O124–H123": 1.4, "F122–H123": 1.01, "O124–H125": 0.97, "F122–H103": 1.67, "H126–O100": 1.79}, "bonded_neighbours_Å": {"O100": "H104 0.97, Si76 1.64", "H103": "O99 0.98", "F122": "H123 1.01", "H123": "F122 1.01", "O124": "H125 0.97, H126 0.98", "H125": "O124 0.97", "H126": "O124 0.98"}, "bader_charges_e": {"O100": -1.49, "H103": 0.73, "F122": -0.82, "H123": 0.76, "O124": -1.3, "H125": 0.66, "H126": 0.68, "sum over the atoms from the gas": -0.01}, "gap_eV": {"r²SCAN+rVV10": 6.45, "HSE06-D3(BJ)": 7.33}, "dipole_e_Å": 0.08}, {"state": "the path's start", "is": "a minimum", "energy_eV": -1.23, "lengths_Å": {"Si112–F122": 3.36, "O124–H123": 1.46, "O111–H125": 2.77, "F122–H123": 1.0, "O124–H125": 0.97, "Si112–O111": 1.63}}, {"state": "saddle 1", "is": "a saddle", "energy_eV": -0.59, "lengths_Å": {"Si112–F122": 1.71, "O124–H123": 0.97, "O111–H125": 1.21, "F122–H123": 1.81, "O124–H125": 1.22, "Si112–O111": 1.8}, "angles_deg": {"H123–F122–Si112": 124, "O111–Si112–F122": 87, "F122–H123–O124": 123, "H125–O124–H123": 100, "O124–H125–O111": 170, "Si112–O111–H125": 110}, "bonded_neighbours_Å": {"O111": "H125 1.21, Si81 1.66, Si112 1.80", "Si112": "F122 1.71, F121 1.79, O111 1.80, C117 1.86, C113 1.86", "F122": "Si112 1.71", "H123": "O124 0.97", "O124": "H123 0.97, H126 0.98, H125 1.22", "H125": "O111 1.21, O124 1.22"}, "bader_charges_e": {"O111": -1.56, "Si112": 3.03, "F122": -0.87, "H123": 0.72, "O124": -1.35, "H125": 0.67}, "gap_eV": {"r²SCAN+rVV10": 5.88, "HSE06-D3(BJ)": 6.7}, "dipole_e_Å": 0.04}, {"state": "intermediate 1", "is": "a minimum", "energy_eV": -0.6, "lengths_Å": {"Si112–F122": 1.69, "O124–H123": 0.97, "O111–H125": 1.08, "F122–H123": 2.03, "O124–H125": 1.38, "Si112–O111": 1.83}}, {"state": "intermediate 2", "is": "a minimum", "energy_eV": -0.7, "lengths_Å": {"Si112–F122": 1.7, "O124–H123": 0.97, "O111–H125": 1.02, "F122–H123": 1.87, "O124–H125": 1.57, "Si112–O111": 1.88}}, {"state": "saddle 2", "is": "a saddle", "energy_eV": -0.64, "lengths_Å": {"Si112–F122": 1.66, "O124–H123": 0.97, "O111–H125": 1.0, "F122–H123": 2.06, "O124–H125": 1.66, "Si112–O111": 2.05}, "angles_deg": {"H123–F122–Si112": 136, "O111–Si112–F122": 78, "F122–H123–O124": 119, "H125–O124–H123": 96, "O124–H125–O111": 168, "Si112–O111–H125": 109}, "bonded_neighbours_Å": {"O111": "H125 1.00, Si81 1.67, Si112 2.05", "Si112": "F122 1.66, F121 1.71, C117 1.85, C113 1.86, O111 2.05", "F122": "Si112 1.66", "H123": "O124 0.97", "O124": "H123 0.97, H126 0.98", "H125": "O111 1.00"}, "bader_charges_e": {"O111": -1.51, "Si112": 3.02, "F122": -0.86, "H123": 0.7, "O124": -1.35, "H125": 0.69}, "gap_eV": {"r²SCAN+rVV10": 6.1, "HSE06-D3(BJ)": 6.96}, "dipole_e_Å": 0.1}, {"state": "the path's end", "is": "a minimum", "energy_eV": -1.32, "lengths_Å": {"Si112–F122": 1.6, "O124–H123": 0.96, "O111–H125": 0.98, "F122–H123": 3.56, "O124–H125": 1.81, "Si112–O111": 3.37}, "bonded_neighbours_Å": {"O111": "H125 0.98, Si81 1.61", "Si112": "F122 1.60, F121 1.61, C117 1.83, C113 1.84", "F122": "Si112 1.60", "H123": "O124 0.96", "O124": "H123 0.96, H126 0.98", "H125": "O111 0.98"}, "bader_charges_e": {"O111": -1.5, "Si112": 3.02, "F122": -0.85, "H123": 0.66, "O124": -1.31, "H125": 0.7}, "gap_eV": {"r²SCAN+rVV10": 6.51, "HSE06-D3(BJ)": 7.45}, "dipole_e_Å": 0.44}, {"state": "the surface after the step", "is": "a minimum", "lengths_Å": {"O111–H125": 0.96}, "stiff_vibrations_per_cm": [3776], "bonded_neighbours_Å": {"O111": "H125 0.96, Si81 1.63", "H125": "O111 0.96"}, "bader_charges_e": {"O111": -1.49, "H125": 0.7}, "gap_eV": {"r²SCAN+rVV10": 6.71, "HSE06-D3(BJ)": 7.76}, "band_edges_from_the_vacuum_eV": {"r²SCAN+rVV10": {"highest_filled": -8.32, "lowest_empty": -1.6}, "HSE06-D3(BJ)": {"highest_filled": -9.21, "lowest_empty": -1.45}}, "dipole_e_Å": -0.1}, {"state": "the first leaving gas", "is": "a molecule of H₂O", "lengths_Å": {"O124–H123": 0.96}, "stiff_vibrations_per_cm": [1637, 3785, 3888], "bonded_neighbours_Å": {"H123": "O124 0.96", "O124": "H126 0.96, H123 0.96"}, "bader_charges_e": {"H123": 0.62, "O124": -1.24}, "homo_lumo_gap_eV": {"r²SCAN+rVV10": 7.2, "HSE06-D3(BJ)": 7.96}}, {"state": "the second leaving gas", "is": "a molecule of SiC₂H₆F₂", "lengths_Å": {"Si112–F122": 1.6}, "bonded_neighbours_Å": {"Si112": "F121 1.60, F122 1.60, C117 1.84, C113 1.84", "F122": "Si112 1.60"}, "bader_charges_e": {"Si112": 3.04, "F122": -0.85}, "homo_lumo_gap_eV": {"r²SCAN+rVV10": 7.62, "HSE06-D3(BJ)": 7.98}}]}, "structures": {"about": "Positions in Å of the reacting groups and the atoms that hold them, with the vacuum along +z. The minima and saddles are r²SCAN+rVV10's. The slab is periodic in its plane, so two bonded atoms may be printed a cell apart.", "the path's start": "Si81 5.12 12.31 12.76; O111 4.92 11.67 14.22; Si112 4.19 11.87 15.67; C113 3.58 10.26 16.31; H114 4.43 9.63 16.60; H115 2.94 10.40 17.18; H116 3.02 9.72 15.54; C117 5.23 12.89 16.78; H118 4.72 13.10 17.73; H119 6.17 12.37 17.01; H120 5.48 13.85 16.31; F121 2.85 12.76 15.32; F122 6.80 9.77 15.48; H123 7.29 10.59 15.19; O124 8.08 11.76 14.82; H125 7.61 12.30 14.16; H126 8.91 11.51 14.40", "saddle 1": "Si81 5.16 12.35 12.81; O111 4.97 11.75 14.35; Si112 4.16 12.36 15.84; C113 3.09 11.11 16.72; H114 3.53 10.78 17.66; H115 2.09 11.50 16.90; H116 2.96 10.24 16.07; C117 4.39 14.18 16.19; H118 3.43 14.65 16.44; H119 5.10 14.37 17.00; H120 4.76 14.68 15.29; F121 2.78 12.76 14.77; F122 5.58 11.88 16.68; H123 6.81 10.72 16.03; O124 6.95 10.58 15.08; H125 5.93 11.09 14.65; H126 7.20 9.65 14.87", "saddle 2": "Si81 5.17 12.36 12.78; O111 4.91 11.77 14.32; Si112 4.15 12.67 16.00; C113 2.95 12.26 17.38; H114 3.44 12.26 18.35; H115 2.11 12.95 17.39; H116 2.54 11.26 17.22; C117 4.90 14.35 15.93; H118 4.12 15.12 15.89; H119 5.52 14.53 16.82; H120 5.54 14.48 15.06; F121 2.87 12.87 14.89; F122 5.36 11.72 16.63; H123 6.32 9.98 16.10; O124 6.35 9.72 15.17; H125 5.55 11.06 14.59; H126 7.24 9.35 14.97", "the path's end": "Si81 5.08 12.30 12.78; O111 4.77 11.66 14.24; Si112 3.85 13.91 16.57; C113 3.01 14.69 18.01; H114 3.75 15.10 18.72; H115 2.37 15.52 17.69; H116 2.39 13.97 18.55; C117 4.82 15.04 15.51; H118 4.16 15.75 15.00; H119 5.53 15.62 16.11; H120 5.39 14.51 14.75; F121 2.69 13.21 15.69; F122 4.74 12.70 17.11; H123 6.29 9.60 16.28; O124 6.36 9.65 15.32; H125 5.42 11.05 14.63; H126 7.23 9.28 15.07"}, "run_times": ["relaxations with the learned potential PET-MAD and D3(BJ) (121 atoms): 168 s on 8 vCPUs (Intel Xeon).", "search for the step's paths with the learned potential PET-MAD and D3(BJ) (126 atoms): 9,656 s on 16 vCPUs (AMD EPYC).", "starts for a second search with the learned potential PET-MAD and D3(BJ) (126 atoms): 707 s on 8 vCPUs (AMD EPYC).", "searches for saddles and their ends with a learned potential, and not DFT (126 atoms): 149 s on one shared H100.", "single points on a second search's paths with the learned potential PET-MAD and D3(BJ) (126 atoms): 366 s on 4 vCPUs (AMD EPYC).", "search for the lowest product with the learned potential PET-MAD and D3(BJ), 2 runs (123 to 126 atoms): 421 to 495 s each on 16 vCPUs (AMD EPYC).", "first guesses at the step's saddles with the learned potential PET-MAD and D3(BJ) (123 atoms): 513 s on 16 vCPUs (AMD EPYC).", "relaxations with a learned potential, and not DFT (112 atoms): 28 s on one shared H100.", "checks of the proposed structures with the learned potential PET-MAD and D3(BJ) (123 atoms): 55 s on 8 vCPUs (Intel Xeon).", "search for adsorbed complexes with the learned potential PET-MAD and D3(BJ), 2 runs (126 atoms): 825 to 903 s each on 16 vCPUs (AMD EPYC).", "single points of a molecule or a capped cluster in HSE06-D3(BJ), ωB97M-V, r²SCAN+rVV10, in a triple-zeta basis, in PySCF, 10 runs (2 to 20 atoms): 8 to 126 s each on 8 vCPUs (AMD EPYC, Intel Xeon).", "CCSD(T) of a molecule or a capped cluster in a triple-zeta basis, with MP2 in a quadruple-zeta one, in PySCF, 6 runs (2 to 15 atoms): 6 to 143 s each on 8 vCPUs (AMD EPYC, Intel Xeon).", "CCSD(T) of a molecule or a capped cluster in a triple-zeta basis, with MP2 in a quadruple-zeta one, in PySCF, 4 runs (20 atoms): 345 to 647 s each on 16 vCPUs (AMD EPYC, Intel Xeon)."]}